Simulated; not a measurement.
{"fragment": "CH2CH", "formula": "C2H3", "face": "PtSi(011)", "about": "Part of a network of reactions for the thermal atomic layer deposition of PtSi on itself. The slab was cut from the crystal at rev-vdW-DF2's lattice (a = 5.657, b = 3.626, c = 5.967 Å), and is 8.2 Å thick, with its lowest 50% of atoms held and Si outermost. In rev-vdW-DF2 it had the lowest surface energy of 37 endings of 9 low-index faces that aren't polar, each in its smallest cell, at chemical potentials midway between those of the film's equilibria with its two neighbouring solids. In rev-vdW-DF2's tests of this slab with Cl, CO and an adatom, a finer k-mesh than the energies' moved an energy of adsorption by up to 0.02 eV (1.4%), and more held layers by 0.11 eV (9.7%), where the percentages are of those energies' mean size.", "method": "Plane-wave PAW DFT. rev-vdW-DF2 made the structures and vibrations, from starts that learned potentials proposed, and r²SCAN+rVV10, optB88-vdW and RPBE are single points on those structures. optB88-vdW is close kin to rev-vdW-DF2, so their agreement shows little, and RPBE has no dispersion, so it binds large fragments too weakly. A star marks what is adsorbed. Each fragment is alone in its cell on a clean face, where a film that grows is crowded and rough. Energies are electronic, with no zero-point energy unless they say so. The slab is Pt48Si48, with its lowest 48 atoms held, in a cell of 1.58 nm² by 25 Å, with a dipole correction. Its k-mesh is 2×2 shifted for structures and 2×2 shifted for energies, which are extrapolated from a Gaussian smearing of 0.2 eV. Each energy had a search for lower electronic states. rev-vdW-DF2's also tested for a magnet, and the other methods have spin only where it found one. Free molecules and solids were relaxed in rev-vdW-DF2 too, in cells and meshes of their own, and each method has one cutoff for them and the slab. Atoms count as bonded within 1.22 times the sum of their covalent radii plus 0.1 Å, and hollows of different stacking aren't told apart. Wavenumbers are with the slab held still, so by the reduced mass the stretch of a bond to one of its atoms is too low, by up to about half where that atom is much the lighter.", "search": "The learned potential PET-MAD relaxed 40 starts, which were made by docking it at random sites. It then tried 16 changes to the lowest. Another learned potential relaxed 96 more starts. DFT relaxed 5 of the proposed structures.", "known_errors": ["Against 9 binding energies of H, O and small molecules on Ru, Rh and Ir, derived from measurements, the mean absolute error was 0.33 eV (29% of the mean size) in rev-vdW-DF2, 0.49 (43%) in r²SCAN+rVV10, 0.33 (29%) in optB88-vdW and 0.29 (25%) in RPBE. In rev-vdW-DF2, all of them were too strong. RPBE's error is mostly that of NH₃ and two alkanes, which it binds too weakly or not at all. In rev-vdW-DF2, 7 differences between them of over 0.2 eV (0.61 on average) were 25% off, and 100% had the right sign. So rev-vdW-DF2 missed our pass mark (0.2 eV and 25%, with differences under 50% off and 85% right in sign). Trends between faces are barely tested. No measured case had a halogen, a precursor or a large ligand, or was on Mo or a compound.", "A random 75 early fragments were searched again, about three times as hard and from another seed. In rev-vdW-DF2 that found a state over 0.1 eV lower (3% of a mean formation energy) in 6 of them, by at most 0.8 eV. The larger ones among them had had about 50 to 65 starts on PET-MAD, where later ones have 112."], "formation_energy_eV": {"reaction": "2 CH4(g) → CH2CH* + 2.5 H2(g)", "rev-vdW-DF2": 1.62, "r²SCAN+rVV10": 1.7, "optB88-vdW": 1.55, "RPBE": 2.08, "range": "0.53 eV, 31% of their mean size (0.15 eV without RPBE)", "signs": "agree"}, "in_rev-vdW-DF2": {"bonded": "C to 1 Si", "bonds_to_the_slab_Å": {"C1–Si(s)": [1.86]}, "own_bonds_Å": {"C1–H2": 1.1, "C1–C3": 1.34, "C3–H4": 1.09, "C3–H5": 1.09}, "bader_charge_e": -0.66, "bader_charges_e": {"C1": -0.74, "H2": 0.04, "C3": -0.03, "H4": 0.04, "H5": 0.04}, "work_function_eV": {"clean": 5.07, "with_it": 4.85}, "largest_move_of_a_slab_atom_Å": 0.06, "poses_and_their_eV_above_it_on_the_structures_mesh": [["C to 1 Si", 0.0], ["C to 1 Si", 0.02], ["C to 1 Pt and 1 Si; C to 1 Si", 0.05]], "structure_Å": "C1 0.00 0.00 1.78; H2 -0.86 -0.41 2.32; C3 1.14 0.24 2.43; H4 1.24 0.06 3.50; H5 2.03 0.64 1.92; Si(s) -0.27 0.30 -0.04"}, "run_times": ["a search for a fragment's poses with the learned potential PET-MAD (101 atoms): 261 s on 16 vCPUs (AMD EPYC).", "relaxations with a learned potential, and not DFT (101 atoms): 15 s on one shared H100.", "rev-vdW-DF2 relaxation of a slab, 6 runs (96 to 101 atoms): 43 to 817 s each on 16 vCPUs (AMD EPYC, Intel Xeon).", "rev-vdW-DF2 single point on a slab, with a search for lower electronic states, 3 runs (96 to 101 atoms): 25 to 425 s each on 16 vCPUs (AMD EPYC, Intel Xeon).", "r²SCAN+rVV10 single point on a slab, with a search for lower electronic states, 2 runs (96 to 101 atoms): 137 to 149 s each on 16 vCPUs (AMD EPYC).", "optB88-vdW single point on a slab, with a search for lower electronic states, 2 runs (96 to 101 atoms): 42 to 215 s each on 16 vCPUs (AMD EPYC, Intel Xeon).", "RPBE single point on a slab, with a search for lower electronic states, 2 runs (96 to 101 atoms): 25 to 41 s each on 16 vCPUs (AMD EPYC, Intel Xeon).", "rev-vdW-DF2 force constants of an adsorbate by finite differences in the DFT code (101 atoms): 1,656 s on 16 vCPUs (Intel Xeon)."]}